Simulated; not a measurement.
{"formula": "ScWN3", "space_group": "R3c", "property": "point defect", "of": {"defect": "W on N's site"}, "method": {"name": "r²SCAN supercell at one k-point, searched from several starting structures in PBEsol, corrected for its size, and set against HSE06's band edges", "program": "VASP 6.6.1, with our DFT code for the band edges and the permittivity, and pydefect 0.10.1 for the correction"}, "notes": ["Charges from +2 to −1 were calculated, in a supercell of 80 atoms whose images lie 10.6 Å apart. There, at one mean-value k-point, away from Γ, VASP relaxed twelve defect structures with PBEsol, and then, with r²SCAN, the best at each charge that the defect held. A relaxation stops, often at its first step in the second functional, once it is predicted to gain under 4 meV more in the first or 8 meV in the second, and that gain is counted. One that runs out of steps may have up to 50 meV left. The size correction (after Kumagai and Oba) uses a static permittivity of 23 to 90 by axis.", "Each charge's spin was chosen at a k-point that splits degenerate levels, and in PBEsol unless another came close there, so a higher one may be the true one. Only the nearest neighbours are listed, so longer bonds may be left out. HSE06 often makes so wide a gap too narrow, by a few tenths of an eV or, in the widest, by over 2 eV, so levels may lie further from one edge or both than is given, and one just inside the true gap may be missed. The edges' error also passes into the formation energies of charged states, and of those with a shallow or localised carrier.", "The remaining notes are on the crystal's structure and ground state.", "The gap in r²SCAN is typically 20 to 30% too narrow, by our tests.", "With spin–orbit coupling a gap in r²SCAN is usually too narrow, so it needn't be nearer the real one than the gap without."], "caution": "Some of these results are doubtful; see the notes after them.", "values": {"host_band_gap_eV": 2.44, "stable_charges": null, "transition_levels": [{"charges": "+1/0", "above_valence_band_eV": null, "below_conduction_band_eV": null}], "formation_energy_with_fermi_level_at_valence_band_top_eV": {"+1": null, "0": null}, "formation_energy_with_fermi_level_in_mid_gap_eV": null, "growth_for_these_energies": {"chemical_potentials_from_elements_at_0_K_eV": {"W": -1.4, "N": 0.0}, "in_equilibrium_with": ["the phases into which the crystal would decompose, in its place", "solid W₂N₃ from the Materials Project"]}}, "structure": {"cell": {"a": 5.318, "c": 14.16}, "sites": [["Sc", "6a", 0, 0, 0], ["W", "6a", 0, 0, 0.2207], ["N", "18b", 0.0545, 0.3402, 0.2782]], "relaxed_in": "r²SCAN", "starting_structure": "a calculated one from the Alexandria database"}, "ground_state": {"method": "r²SCAN", "program": "our DFT code", "energy_above_hull_meV_per_atom": 49, "magnetic_order": "none"}, "notes_on_the_results": {"notes": ["Aligned by the mean electrostatic potential, HSE06's valence-band top lies 0.42 eV below r²SCAN's, and its conduction-band bottom 0.27 eV above r²SCAN's, whose gap is 1.75 eV with the supercell's settings. These values leave out spin–orbit coupling, which narrows the ground state's gap by 0.11 eV. Unless it is said below, a deep level stays put while those edges move, so its depth changes by that edge's shift.", "The level (+1/0) is shallow: no deeper state of its electron was found by a search that began in PBEsol, and a hydrogen-like model with a calculated band mass of 0.6 free-electron masses binds it by under 0.01 eV. At a charge of +1 the electron has a wide orbital made of the band's own states, so that electron's energy is counted from the conduction-band bottom, and moves with it from r²SCAN to HSE06. It isn't clear whether one of its orbitals shifts with a band edge from r²SCAN to HSE06, which leaves its formation energy unsettled.", "At a charge of +1, it has 4 N at 2.04 to 2.18 Å, where N had 2 W at 1.87 to 2.24 Å and 2 Sc at 2.19 to 2.27 Å (of which 2 Sc are now 2.62 to 3.04 Å away and 2 W are now 2.66 to 2.78 Å away), and lies 1.3 Å off the site, and one Sc atom has moved 1.8 Å away from the defect's site.", "By these energies the crystal can't form from N₂ at 1000 K and 1 bar (−1.03 eV for N), so, of the growths that its competing phases allow, the one that needs the least of that gas is taken, whether or not it is the best. These energies put the crystal 48 meV per atom above its competing phases of other formulas, so it is taken as level with them, which narrows the chemical potentials' range or fixes them.", "Where W has a partly filled d or f shell, its levels are less sure, since r²SCAN misplaces such a shell. At a charge of −1 the extra electrons spread widely from each of the search's usual starting structures that settled in PBEsol, whose conduction band lies too low. So four distorted starting structures were relaxed again at a k-point where that band lies 0.39 eV higher. None gave a settled structure with those electrons localised in the gap. A DX centre isn't ruled out.", "A separate search, for the crystal's doping limits, found this defect lower, with a formation energy at the valence-band top of −9.88 eV at a charge of +8, −8.57 eV at +7, −6.42 eV at +6 and −4.90 eV at +5. So which charges are stable isn't settled, nor is any level or energy that this undercuts.", "These numbers aren't settled, and are only for information. The charges that came out stable are +1 and 0. With the Fermi level at the valence-band top, the formation energy came out at 4.78 eV at a charge of +1 and 7.21 eV at 0. Counted from the valence-band top, the runs put the level (+1/0) at 2.44 eV. In mid-gap the formation energy came out at 6.00 eV."], "on_the_method": {"known_error": "This sort of defect wasn't checked systematically, but donors' levels deeper than 0.1 eV were 0.4 eV from measured ones on average, and anion vacancies' 0.6 eV; formation energies were 0.5 eV off for Schottky and Frenkel pairs, nearly all in halides, and a like calculation of neutral oxygen vacancies was 0.8 eV off."}}, "run_times": {"this_property": ["Our DFT code, r²SCAN single point (10 atoms, 108 k-points): 9 s on 4 vCPUs (AMD EPYC).", "Our DFT code, HSE06 single point with band energies (10 atoms, 108 k-points, bands at 4 k-points): 41 s on 16 vCPUs (AMD EPYC).", "Our DFT code, r²SCAN single point with band energies (10 atoms, 196 k-points, bands at 4 k-points): 10 s on 4 vCPUs (AMD EPYC).", "Our DFT code, r²SCAN DFPT Γ-point phonons, permittivity and Born charges with their ground state (10 atoms, 5×5×5 k-mesh, further k-points of its own for the field's response): 23 s on 16 vCPUs (AMD EPYC).", "pydefect, finite-size charge corrections, 12 runs: 2 to 3 s each on 4 vCPUs, summing to 25 s.", "Its runs, timed or not, include those on the perfect crystal, and any on an element, but not those behind its hull of competing phases."]}}